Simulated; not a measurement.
{"formula": "Cr5Si3B", "space_group": "P6_3/mcm", "property": "Bader charges", "method": {"name": "r²SCAN, with Bader's analysis of the density", "program": "our DFT code", "known_error": "In our tests on over 100 crystals, our DFT code's and VASP's mean charges of an element differed by 0.01 e in the median, and by about 0.3 e at most, in perchlorates, where our DFT code's match a calculation with all the electrons."}, "notes": ["Sites are numbered by element in the order of the structure's list, and are given only where an element's atoms differ by 0.05 e or more.", "A Bader charge is not an oxidation state: in a salt it's usually smaller, and in an alloy it also counts how the atoms share the space.", "Our own script averages the atoms' charges, and gives any maximum of the density on a bond between two like atoms of a non-metal or metalloid to those atoms.", "Electrons between the atoms, as in an electride, count as an atom's unless the density has a maximum there.", "The remaining notes are on the crystal's structure and ground state.", "r²SCAN puts the magnetic metals Cr, Fe and Co too low in energy beside many of their compounds, so one that has been made can seem unstable, most of all where that element is among its competing phases.", "r²SCAN can give a metal moments that are too large, or that the real one lacks, and can choose the wrong order."], "structure": {"cell": {"a": 6.981, "c": 4.711}, "sites": [["Cr", "4d", "1/3", "2/3", 0], ["Cr", "6g", 0.2469, 0, 0.25], ["Si", "6g", 0.5985, 0, 0.25], ["B", "2b", 0, 0, 0]], "relaxed_in": "r²SCAN", "starting_structure": "a calculated one from the Materials Project"}, "values": {"mean_charges_e": {"Cr": 0.58, "Si": -0.68, "B": -0.88}, "charges_of_unlike_sites_e": {"Cr1": 0.44, "Cr2": 0.68}, "mean_basin_volumes_Å3": {"Cr": 9.7, "Si": 14.0, "B": 8.8}}, "ground_state": {"method": "r²SCAN", "program": "our DFT code", "energy_above_hull_meV_per_atom": 35, "magnetic_order": "ferromagnetic"}, "run_times": {"this_property": ["Our DFT code, r²SCAN single point with Bader charges (18 atoms, 539 k-points, spin-polarised): 26 s on 16 vCPUs (AMD EPYC)."]}}